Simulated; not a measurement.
{"formula": "Sc5PdZn4", "space_group": "P4/mmm", "property": "orbital make-up of the electronic states", "method": {"name": "r²SCAN, with Löwdin's projections of the states", "program": "our DFT code", "known_error": "In our tests on 61 crystals, our DFT code and VASP agreed within 0.05 eV on a centre and 1 point on a share nine times in ten, but another choice of orbitals often changes a share by 10 to 60% of itself, and typically moves a centre by 0.1 eV, or by 0.3 for an early metal's d and 0.7 for a metal's p."}, "notes": ["Our DFT code projects the states on free atoms' orbitals, made orthogonal by Löwdin's method, and our own script averages over energy, so counts and shares are approximate.", "A shell's centre is the mean energy of the middle 80% of its filled states, over all its element's atoms, and its marks are the means around their 10% and 90% points. Its count includes its share of the bonds, so a formally empty shell has one too.", "In our tests against measurement (in arXiv:1505.05245 and arXiv:2007.11150), r²SCAN put the d states of Zn and Cd 1.6 to 3.2 eV too high.", "Energies are from the Fermi level, and states are counted down to −12 eV, or −17 for Sc 3d and Zn 3d. A shell may have gaps between its marks, so its centre is a mean and needn't be a level. Weight in a distant band can pull a mark far out, and the centre too.", "Densities of states are of both spins, and are converged to about 5%, except beside narrow peaks and in dips. Those at the Fermi level are averaged over about 0.1 eV, so beside a steep edge they take in its tail.", "The rest of the states lies in shells that aren't named, such as most elements' outer s, or in no orbital, as between the atoms. Most metals' empty p shells aren't projected on, so their neighbours' counts and shares take in part of that weight.", "The d shell of Sc is wide enough to take in part of the neighbours' states, so its weight in the filled states and at the Fermi level can be too high."], "values": {"filled_shells": {"Sc 3d": {"electrons_per_atom": 2.1, "centre_eV": -1.71, "lower_mark_eV": -4.6, "upper_mark_eV": -0.2}, "Pd 4d": {"electrons_per_atom": 9.3, "centre_eV": -3.68, "lower_mark_eV": -4.5, "upper_mark_eV": -2.7}, "Zn 3d": {"electrons_per_atom": 9.9, "centre_eV": -7.25, "lower_mark_eV": -7.4, "upper_mark_eV": -7.1}}, "states_at_the_fermi_level_per_eV_per_atom": 0.69, "mean_states_per_eV_per_atom_in_ranges_from_the_fermi_level": {"−1.5 to 0 eV": 0.64, "−0.3 to 0 eV": 0.65, "0 to 0.3 eV": 0.79, "0 to 1.5 eV": 0.86}, "shares_at_the_fermi_level_percent": {"Sc 3d": 74, "Pd 4d": 2, "Zn 3d": 1, "the rest": 23}, "states_at_the_fermi_level_per_eV_per_atom_of_its_element": {"Sc 3d": 1.02, "Pd 4d": 0.15, "Zn 3d": 0.019}}, "structure": {"cell": {"a": 3.329, "c": 16.559}, "sites": [["Sc", "1a", 0, 0, 0], ["Sc", "2g", 0, 0, 0.2015], ["Sc", "2g", 0, 0, 0.4028], ["Pd", "1d", 0.5, 0.5, 0.5], ["Zn", "2h", 0.5, 0.5, 0.1013], ["Zn", "2h", 0.5, 0.5, 0.3007]], "relaxed_in": "r²SCAN", "starting_structure": "a calculated one from the Alexandria database"}, "ground_state": {"method": "r²SCAN", "program": "our DFT code", "energy_above_hull_meV_per_atom": 0, "magnetic_order": "none"}, "notes_on_the_results": {"notes": ["Within 1.5 eV of the Fermi level the density of states, per eV and atom and averaged over about 0.1 eV, is highest (1.24) at +1.35 eV. Within 1.5 eV of the Fermi level it is lowest (0.58) at −0.65 eV."]}, "run_times": {"this_property": ["Our DFT code, r²SCAN single point with density of states (10 atoms, 363 k-points, 1,600-point k-mesh for the density of states): 15 s on 16 vCPUs (AMD EPYC)."]}}